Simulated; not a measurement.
{"formula": "Bi3AuO6", "space_group": "P2/m", "property": "spin–orbit splittings at the band edges", "method": {"name": "r²SCAN with spin–orbit coupling", "program": "dft", "known_error": "In our tests on 11 semiconductors with no atom heavier than tellurium, r²SCAN's split-off energies were typically 5% under the measured ones (in Carrier and Wei, arXiv:cond-mat/0403409), while its gaps are usually too narrow, and its spin splittings have had only one test against measurement (Sakano et al., arXiv:1205.3005)."}, "notes": ["The bands, and so the gap, were made self-consistent with spin–orbit coupling, with no atom moved.", "The crystal has an inversion, which with time reversal keeps every level twofold, so no band's spins are split.", "Coordinates of k are in the reciprocal axes of the conventional cell.", "The remaining notes are on the crystal's structure and ground state.", "In our tests on compounds of Rh, Ir, Pd, Pt or Au with oxygen or a halogen, the gap in r²SCAN was typically 30 to 50% narrower than HSE06's, which may itself be too wide."], "structure": {"cell": {"a": 3.981, "b": 5.66, "c": 6.98, "beta": 100.2}, "sites": [["Bi", "1a", 0, 0, 0], ["Bi", "2n", 0.3904, 0.5, 0.7389], ["Au", "1c", 0, 0, 0.5], ["O", "2j", 0.5, 0.2674, 0], ["O", "4o", 0.0679, 0.2424, 0.3016]], "relaxed_in": "r²SCAN", "starting_structure": "a calculated one, made by putting other elements into a structure from the Materials Project or the Crystallography Open Database and relaxing it with the learned potential PET-OMat"}, "values": {"r²SCAN_gap_without_the_coupling_eV": 1.47, "r²SCAN_gap_with_the_coupling_eV": 1.46, "valence_top_at": "zone-boundary point k = (0.5, 0.5, 0)", "conduction_bottom_at": "zone-boundary point k = (0.5, 0.5, 0)", "valence_spin_splitting_meV": 0, "valence_spin_splitting_coefficient_α_eV_Å": 0, "conduction_spin_splitting_meV": 0, "conduction_spin_splitting_coefficient_α_eV_Å": 0}, "ground_state": {"method": "r²SCAN", "program": "dft", "energy_above_hull_meV_per_atom": 24, "magnetic_order": "none"}, "notes_on_the_results": {"notes": ["Without the coupling, neither edge is a threefold level that lies clear of the other bands, so no split-off energy is given.", "The remaining notes are on the crystal's structure and ground state.", "The crystal's relaxation began in space group P-1 with 10 atoms in the primitive cell, and ended within 0.03 Å of the higher symmetry of space group P2/m."]}, "run_times": {"this_property": ["r²SCAN+SOC single point with band energies (10 atoms, 60 k-points, with a search for the band edges over many further k-points): 15 s on 16 vCPUs (AMD EPYC)."]}}